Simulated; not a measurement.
{"formula": "Bi2MnSe4", "space_group": "C2/m", "property": "magnetic ordering temperature, exchange couplings and magnons", "method": {"name": "r²SCAN+rVV10 fit to collinear orders' energies, with a classical Monte Carlo", "program": "The DFT code and UppASD 6.0.2", "known_error": "On insulators in our tests, it came within a quarter of the measured ordering temperature for 8 of 17, and was mostly too high."}, "notes": ["The couplings are from the energies of collinear orders, with the relaxed crystal held. 18 runs were made, in cells of up to 28 atoms. The k-meshes have 12 to 36 points.", "The Curie–Weiss temperature is much rougher than an ordering temperature, and can have the wrong sign where couplings compete.", "With the same couplings, quantum spins S would have mean-field and Curie–Weiss temperatures (S + 1)/S times as large as these classical ones.", "For Cr, Mn, Fe and Ni, r²SCAN's couplings are about 1.2 to 2.2 times too strong (judging by Alaei et al., arXiv:2504.15764). Classical spins order too low, which partly hides that in the temperature.", "The values leave out spin–orbit coupling.", "The remaining notes are on the crystal's structure and ground state.", "A crystal with this formula and space group has been made, but this one began from another, predicted structure, and needn't have the same arrangement of atoms.", "Without spin–orbit coupling, the gap in r²SCAN+rVV10 of a compound of Pb, Bi or Po can be far wider than the real one, as it is in PbTe and Bi₂Te₃.", "With spin–orbit coupling a gap in r²SCAN+rVV10 is usually too narrow, so it needn't be nearer the real one than the gap without.", "r²SCAN+rVV10 can choose the wrong magnetic order, or give one to a crystal that really has none."], "caution": "Some of these results are doubtful; see the notes after them.", "values": {"neel_temperature_K": null}, "structure": {"cell": {"a": 14.559, "b": 4.043, "c": 7.15, "beta": 117.18}, "sites": [["Bi", "4i", 0.2725, 0, 0.283], ["Mn", "2a", 0, 0, 0], ["Se", "4i", 0.1102, 0, 0.4292], ["Se", "4i", 0.3823, 0, 0.0256]], "relaxed_in": "r²SCAN+rVV10", "starting_structure": "a calculated one from the Alexandria database"}, "ground_state": {"method": "r²SCAN+rVV10", "program": "dft", "energy_above_hull_meV_per_atom": 48, "magnetic_order": "antiferromagnetic"}, "notes_on_the_results": {"notes": ["The fit is too poor for any of the figures below to be given as a value. Such a misfit comes from couplings of more than two spins, from orbitals that are filled differently in different orders, or from longer couplings than could be fitted.", "They are fitted to E = −Σ J e·e over pairs of unit vectors, so a positive J favours parallel spins. There are 6 couplings, out to 8.2 Å, which take in those of longer bonds. Of the couplings, 5 are too small to tell from none, and taken as none. The fit misses the energies by 4.7 meV per spin, where those energies span 23 meV per spin. The spins are Mn 5.0 μB, by the orders' net moments.", "The chief couplings in meV, each with the first atom's number of such neighbours and how their spins lie: Mn–Mn −4.27 (4 at 7.79 Å, opposed).", "All of one atom's couplings add up to: Mn +17.1 meV. In such a sum each counts as positive where it favours this order. In the model, parallel spins lie 17 meV per spin above this order, with the structure held.", "In the model this order is stable against every small turn, so no spiral, canting or other order lies lower.", "In a classical Monte Carlo (UppASD) it orders at 27 K, against 66 K in mean field. In one direction its order has next to no stiffness, since its layers or chains are hardly coupled or since couplings cancel, and a lone layer or chain of such spins never quite orders. So the Monte Carlo's figure is only an estimate: the temperature at which the order spreads across the finite sample that was simulated, or across one of its layers. Whether and where the real crystal orders would depend on its anisotropy and on quantum fluctuations, which are left out. The Curie–Weiss temperature is −66 K for these classical spins.", "Magnons, by UppASD's linear spin-wave theory without anisotropy: their band is 6.8 meV wide, and long waves travel at 7.8 km/s in the fastest direction. The long waves' speed in the slowest direction couldn't be settled.", "The remaining notes are on the crystal's structure and ground state.", "Another structure of this formula, one from the Materials Project in space group C2/m too but with its atoms arranged differently, lies 47 meV per atom below the crystal."]}, "run_times": {"this_property": ["r²SCAN+rVV10 single point, 2 runs (14 atoms, 24 k-points, spin-polarised): 15 s each on 4 vCPUs (AMD EPYC).", "r²SCAN+rVV10 single point, 16 runs (spin-polarised): from 5 s (14 atoms, 36 k-points) to 30 s (28 atoms, 18 k-points) on 16 vCPUs, summing to 3.4 min.", "UppASD, classical Heisenberg Monte Carlo temperature scan with the model's ground state and spin waves (2 spins and 4 couplings per cell, supercells of some thousands of spins): 39 s on 16 vCPUs (Intel Xeon).", "Together these used 67 vCPU-minutes."]}}